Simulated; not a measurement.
{"formula": "YPtSb", "space_group": "F-43m", "property": "point defect", "of": {"defect": "Ge on Sb's site"}, "method": {"name": "HSE06 supercell at one k-point, with the atoms held where r²SCAN left them after a search in PBEsol, and corrected for its size", "program": "VASP 6.6.1, with our DFT code for the band gap and the permittivities, and pydefect 0.10.1 for the correction", "known_error": "Only two deep acceptors' levels were checked, which were 0.06 and 0.13 eV deeper than measured."}, "notes": ["This method can miss carriers that trap themselves on low-spin Co in its oxides, so it may miss one on Pt here, and a shallow level may in truth be deep.", "Only the nearest neighbours are listed, so longer bonds may be left out.", "A shallow level's depth isn't the hybrid's own, since the model takes its mass and permittivity from the study in r²SCAN.", "The remaining notes are on the crystal's structure and ground state.", "The ground state's two gaps alone don't show whether spin–orbit coupling has inverted the bands.", "With spin–orbit coupling a gap in r²SCAN is usually too narrow, unless the bands are inverted, so it needn't be nearer the real one than the gap without."], "caution": "Some of these results are doubtful; see the notes after them.", "values": {"host_band_gap_eV": 0.79, "stable_charges": [0, -1], "transition_levels": [{"charges": "0/-1", "above_valence_band_eV": 0.01, "below_conduction_band_eV": 0.78, "kind": "shallow acceptor"}]}, "structure": {"cell": {"a": 6.585}, "sites": [["Y", "4a", 0, 0, 0], ["Pt", "4c", 0.25, 0.25, 0.25], ["Sb", "4b", 0.5, 0.5, 0.5]], "relaxed_in": "r²SCAN", "starting_structure": "a measured one from the Crystallography Open Database"}, "ground_state": {"method": "r²SCAN", "program": "our DFT code", "energy_above_hull_meV_per_atom": 0, "magnetic_order": "none"}, "notes_on_the_results": {"notes": ["Charges from +1 to −1 were calculated, in a supercell of 48 atoms whose images lie 11.4 Å apart. There, at one mean-value k-point, away from Γ, VASP relaxed six defect structures with PBEsol, and then, with r²SCAN, the best at each charge that the defect held. A relaxation stops, often at its first step in the second functional, once it is predicted to gain under 4 meV more in the first or 8 meV in the second, and that gain is counted. One that runs out of steps may have up to 50 meV left. The size correction (after Kumagai and Oba) uses a static permittivity of 19.3. Across a direct gap of only 0.46 eV that permittivity may be too large, and so the correction too small.", "VASP then ran HSE06 on two of the defect's structures and on the perfect cell, with the atoms held. Those are the states that were stable in r²SCAN or might become so, and the hybrid hasn't tested any other charge. The valence-band top is the perfect cell's highest level, moved by r²SCAN's step from its k-point to the true top, and the gap of 0.8 eV is HSE06's by our DFT code. These values leave out spin–orbit coupling, which narrows the ground state's gap by 0.21 eV.", "As the Fermi level rises through the gap, the defect's charge goes from 0 to −1. (0/−1) is shallow: no deeper state of its hole was found, and a hydrogen-like model with a calculated band mass of 0.32 free-electron masses binds it by roughly 0.012 eV. No positive state was found to be stable in the gap.", "Counting from the valence-band top, the study from r²SCAN's energies, in the same gap, has (0/−1) shallow, about 0.012 eV from the valence-band top by a hydrogen-like model.", "At a charge of −1, it has 4 Pt at 2.81 Å and 6 Y at 3.24 Å, where Sb had 4 Pt at 2.85 Å and 6 Y at 3.29 Å.", "In HSE06 some of the charge is in a band at a charge of 0, so that state is left out.", "These further numbers aren't settled. A state at a charge of 0 isn't counted, since some of the charge is in a band. If it is counted, then by HSE06's own states, at 0 and −1, (0/−1) lies 0.29 eV inside the valence band. The energy of so spread a hole depends on the cell. At its one k-point, the perfect crystal's highest filled level lies 0.56 eV below the valence-band top, and the hole gains up to 0.11 eV by exchange with itself.", "The remaining notes are on the crystal's structure and ground state.", "Without spin–orbit coupling, a narrow gap in r²SCAN of a compound of Sb, Te, Hg or Tl can be too wide as well as too narrow."]}, "run_times": {"this_property": ["Our DFT code, r²SCAN single point (3 atoms, 5×5×5 k-mesh): 6 s on 4 vCPUs (AMD EPYC).", "Our DFT code, HSE06 single point (3 atoms, 6×6×6 k-mesh): 9 s on 16 vCPUs (AMD EPYC).", "Our DFT code, r²SCAN single point with band energies (3 atoms, 7×7×7 k-mesh, bands at 4 k-points): 5 s on 4 vCPUs (AMD EPYC).", "Our DFT code, r²SCAN DFPT Γ-point phonons, permittivity and Born charges with their ground state (3 atoms, 8×8×8 k-mesh, further k-points of its own for the field's response): 38 s on 4 vCPUs (AMD EPYC).", "pydefect, finite-size charge corrections, 6 runs: 2 to 3 s each on 4 vCPUs (AMD EPYC), summing to 14 s.", "Its runs, timed or not, include those on the perfect crystal, and the semilocal search for the defect's structures."]}}